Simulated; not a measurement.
{"formula": "Cu2AgAu2", "space_group": "P4/mbm", "property": "electric field gradients and quadrupole couplings", "method": {"name": "r²SCAN", "program": "dft", "known_error": "These runs use's own PAW data, which differ from the ground state's."}, "notes": ["The gradients are for atoms at rest. Vzz is the tensor's principal value of largest size. A coupling is the size of eQVzz/h, for the isotope's tabulated quadrupole moment Q (Stone, IAEA, INDC(NDS)-0833, 2021).", "Spin–orbit coupling is left out, which can move the gradients at and beside Au. In our tests it moved some heavy elements' by next to nothing, and Bi's in Bi₂Se₃ by over half."], "caution": "Some of these results are doubtful; see the notes after them.", "structure": {"cell": {"a": 7.382, "c": 2.857}, "sites": [["Cu", "4g", 0.1207, 0.6207, 0], ["Ag", "2a", 0, 0, 0], ["Au", "4h", 0.3252, 0.8252, 0.5]], "relaxed_in": "r²SCAN", "starting_structure": "a calculated one from the Alexandria database"}, "values": {"sites": {"Cu": {"Vzz_1e21_V_per_m2": -1.88, "asymmetry": 0.62, "isotope": "63Cu", "quadrupole_coupling_size_MHz": 10.0, "highest_NQR_line_MHz": 5.32}, "Ag": {"Vzz_1e21_V_per_m2": 3.25, "asymmetry": 0.0}, "Au": {"Vzz_1e21_V_per_m2": 13.8, "asymmetry": 0.99, "isotope": "197Au", "quadrupole_coupling_size_MHz": 182, "highest_NQR_line_MHz": 105}}}, "ground_state": {"method": "r²SCAN", "program": "dft", "energy_above_hull_meV_per_atom": 59, "magnetic_order": "none"}, "notes_on_the_results": {"notes": ["By Löwdin's projections in the DFT code, Au's d orbitals hold 9.77 electrons, and dxy + dx²−y² − (dxz + dyz)/2 − dz² is −0.04, with z along the axis of Vzz. These counts move charge from anions to cations, so they compare only between sites with like neighbours, and to about 0.03 electron. A positive imbalance makes Vzz more positive, but uneven p orbitals, which aren't counted, often outweigh it.", "The gradient at Au is less sure than the known error says. Those of linear gold(I) were 11 to 38% too small, and those of square-planar gold(III) up to 1.9 mm/s off, most of all where the measured one is near zero.", "At Cu and Ag, a coarser mesh of k-points may change the gradient by up to a quarter, or by 0.04 × 10²¹ V/m² where it is small.", "Where the asymmetry is near 1, Vzz's sign and axis say little."]}, "run_times": {"this_property": ["r²SCAN single point with electric field gradients (10 atoms, 2,432 k-points): 66 s on 4 vCPUs (Intel Xeon).", "r²SCAN single point with electric field gradients on a coarser k-mesh as a check (10 atoms, 1,176 k-points): 70 s on 4 vCPUs (Intel Xeon).", "r²SCAN single point (10 atoms, 550 k-points): 43 s on 4 vCPUs (Intel Xeon).", "Together these used 12 vCPU-minutes."]}}